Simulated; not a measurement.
{"material": "amorphous Sr₀.₆Si₀.₄O₁.₀₂N₀.₂₅ on GaN", "family": "amorphous insulators on GaN and silicon carbide", "design": {"channel": "GaN", "host": "Sr", "guest": "Si", "share": 0.4, "nitrogen": 0.2}, "what": "one periodic stack of amorphous Sr₀.₆Si₀.₄O₁.₀₂N₀.₂₅ and GaN(0001), with two interfaces", "formula": "Ga120Sr30H18N134O58Si20", "method": "Quenched from the melt with the learned potential PET-MAD, and partly relaxed in r²SCAN with the channel's inner planes held. The barriers use this stack's line-up, HSE06 edges for the channel, and dielectric-dependent PBE0 edges for the vibrating glass. The channel is two mirrored halves, whose backs are capped with hydrogen and face each other across a gap.", "check_against_measurements": {"summary": "Barriers for holes were compared with 18 photoemission values from three groups, mostly of simple oxides on GaN. A change of insulator within one group's values was 0.63 eV off, against 1.03 eV for predicting no change, but among the metal oxides alone it was hardly better than predicting no change. Barriers for electrons failed the same check (1.6 eV off, no better than no change), and oxynitrides, the interface's own dipole and the other properties are unchecked.", "properties": {"barrier for holes": {"bar": "missed, with an error in a change of 0.63 eV, where 0.5 was allowed and predicting no change gives 1.03", "least_change_taken_as_resolved": "0.65 eV"}}, "failed": {"barrier for electrons": "an error in a change of 1.63 eV, against a bar of 0.50 and 1.60 for predicting no change"}}, "known_limit": "Against 12 measured cases on GaN and SiC, ten of this method's conduction edges were within about 0.8 eV, as often high as low. MgO's was about 3 eV too low, and that of an oxide of Al and Ti 1.5 eV too high. So a change in the barrier for electrons between insulators was no better than predicting none.", "caveats": ["By our own rule, a cell is partly crystallised if its cations' strongest Bragg peak is over half a perfect crystal's. Glassy ones have 0.15 to 0.4 of it, and some lie between.", "The hybrid's gaps of these glasses can miss those of real films by about 2 eV either way. Silica's is 9.9 eV against a measured 8.9 (Afanas'ev and Stesmans, 2000), and MgO's barriers on GaN are 2.3 eV for holes and 0.1 for electrons, against a measured 1.2 and 2.8 (Supardan and colleagues, 2019)."], "quench_ps": 13.8, "partly_crystallised": false, "strongest_bragg_peak_of_the_cations": 0.312, "barriers_ev": {"electrons": 1.847, "holes": -0.181}, "r2scan_gap_at_one_k_point_ev": 0.975, "largest_force_left_ev_angstrom": 0.105, "structure_from_learned_potential": {"lattice_angstrom": [[9.567, 5.524, 0.0], [-9.567, 5.524, 0.0], [0.0, 0.0, 49.624]], "sites_fractional": [["Ga", 0.0042, 0.5009, 0.5572], ["Ga", 0.1702, 0.8341, 0.5687], ["Ga", 0.9953, 0.9963, 0.5684], ["Ga", 0.1672, 0.3339, 0.5637], ["Ga", 0.3383, 0.6677, 0.5654], ["Ga", 0.3349, 0.1718, 0.5649], ["Ga", 0.5029, 0.5008, 0.5685], ["Ga", 0.6683, 0.8384, 0.5637], ["Ga", 0.4996, 0.0014, 0.5662], ["Ga", 0.6737, 0.3385, 0.5685], ["Ga", 0.8355, 0.675, 0.5571], ["Ga", 0.8318, 0.1597, 0.5707], ["N", 0.171, 0.6689, 0.5521], ["N", 0.3321, 0.002, 0.5532], ["N", 0.1629, 0.1636, 0.5527], ["N", 0.3367, 0.5018, 0.5523], ["N", 0.5003, 0.8359, 0.5518], ["N", 0.5071, 0.3367, 0.5532], ["N", 0.6643, 0.6663, 0.5522], ["N", 0.8356, 0.0023, 0.5517], ["N", 0.67, 0.1696, 0.5548], ["N", 0.8376, 0.5056, 0.5519], ["N", 0.008, 0.8362, 0.5522], ["N", 0.9961, 0.3296, 0.5532], ["Ga", 0.1699, 0.6699, 0.5124], ["Ga", 0.3337, 0.0007, 0.5138], ["Ga", 0.1658, 0.1651, 0.5134], ["Ga", 0.3344, 0.5007, 0.5133], ["Ga", 0.5001, 0.8344, 0.5129], ["Ga", 0.5011, 0.3339, 0.5139], ["Ga", 0.6631, 0.6661, 0.5122], ["Ga", 0.8345, 0.0012, 0.5134], ["Ga", 0.6677, 0.1666, 0.5148], ["Ga", 0.8314, 0.4984, 0.5114], ["Ga", 0.0043, 0.8372, 0.5126], ["Ga", 0.9986, 0.3291, 0.5127], ["N", 0.0, 0.5, 0.5002], ["N", 0.1667, 0.8333, 0.5002], ["N", 0.0, 0.0, 0.5002], ["N", 0.1667, 0.3333, 0.5002], ["N", 0.3333, 0.6667, 0.5002], ["N", 0.3333, 0.1667, 0.5002], ["N", 0.5, 0.5, 0.5002], ["N", 0.6667, 0.8333, 0.5002], ["N", 0.5, 0.0, 0.5002], ["N", 0.6667, 0.3333, 0.5002], ["N", 0.8333, 0.6667, 0.5002], ["N", 0.8333, 0.1667, 0.5002], ["Ga", 0.0, 0.5, 0.4607], ["Ga", 0.1667, 0.8333, 0.4607], ["Ga", 0.0, 0.0, 0.4607], ["Ga", 0.1667, 0.3333, 0.4607], ["Ga", 0.3333, 0.6667, 0.4607], ["Ga", 0.3333, 0.1667, 0.4607], ["Ga", 0.5, 0.5, 0.4607], ["Ga", 0.6667, 0.8333, 0.4607], ["Ga", 0.5, 0.0, 0.4607], ["Ga", 0.6667, 0.3333, 0.4607], ["Ga", 0.8333, 0.6667, 0.4607], ["Ga", 0.8333, 0.1667, 0.4607], ["N", 0.1667, 0.6667, 0.4478], ["N", 0.3333, 1.0, 0.4478], ["N", 0.1667, 0.1667, 0.4478], ["N", 0.3333, 0.5, 0.4478], ["N", 0.5, 0.8333, 0.4478], ["N", 0.5, 0.3333, 0.4478], ["N", 0.6667, 0.6667, 0.4478], ["N", 0.8333, 1.0, 0.4478], ["N", 0.6667, 0.1667, 0.4478], ["N", 0.8333, 0.5, 0.4478], ["N", 0.0, 0.8333, 0.4478], ["N", 1.0, 0.3333, 0.4478], ["Ga", 0.1667, 0.6667, 0.4084], ["Ga", 0.3333, 1.0, 0.4084], ["Ga", 0.1667, 0.1667, 0.4084], ["Ga", 0.3333, 0.5, 0.4084], ["Ga", 0.5, 0.8333, 0.4084], ["Ga", 0.5, 0.3333, 0.4084], ["Ga", 0.6667, 0.6667, 0.4084], ["Ga", 0.8333, 1.0, 0.4084], ["Ga", 0.6667, 0.1667, 0.4084], ["Ga", 0.8333, 0.5, 0.4084], ["Ga", 0.0, 0.8333, 0.4084], ["Ga", 1.0, 0.3333, 0.4084], ["N", 0.0, 0.5, 0.3955], ["N", 0.1667, 0.8333, 0.3955], ["N", 0.0, 0.0, 0.3955], ["N", 0.1667, 0.3333, 0.3955], ["N", 0.3333, 0.6667, 0.3955], ["N", 0.3333, 0.1667, 0.3955], ["N", 0.5, 0.5, 0.3955], ["N", 0.6667, 0.8333, 0.3955], ["N", 0.5, 0.0, 0.3955], ["N", 0.6667, 0.3333, 0.3955], ["N", 0.8333, 0.6667, 0.3955], ["N", 0.8333, 0.1667, 0.3955], ["Ga", 0.0, 0.5, 0.3561], ["Ga", 0.1667, 0.8333, 0.3561], ["Ga", 0.0, 0.0, 0.3561], ["Ga", 0.1667, 0.3333, 0.3561], ["Ga", 0.3333, 0.6667, 0.3561], ["Ga", 0.3333, 0.1667, 0.3561], ["Ga", 0.5, 0.5, 0.3561], ["Ga", 0.6667, 0.8333, 0.3561], ["Ga", 0.5, 0.0, 0.3561], ["Ga", 0.6667, 0.3333, 0.3561], ["Ga", 0.8333, 0.6667, 0.3561], ["Ga", 0.8333, 0.1667, 0.3561], ["N", 0.1667, 0.6667, 0.3432], ["N", 0.3333, 1.0, 0.3432], ["N", 0.1667, 0.1667, 0.3432], ["N", 0.3333, 0.5, 0.3432], ["N", 0.5, 0.8333, 0.3432], ["N", 0.5, 0.3333, 0.3432], ["N", 0.6667, 0.6667, 0.3432], ["N", 0.8333, 1.0, 0.3432], ["N", 0.6667, 0.1667, 0.3432], ["N", 0.8333, 0.5, 0.3432], ["N", 0.0, 0.8333, 0.3432], ["N", 1.0, 0.3333, 0.3432], ["H", 0.3333, 1.0, 0.3226], ["H", 0.1667, 0.1667, 0.3226], ["H", 0.3333, 0.5, 0.3226], ["H", 0.5, 0.8333, 0.3226], ["H", 0.6667, 0.6667, 0.3226], ["H", 0.6667, 0.1667, 0.3226], ["H", 0.8333, 0.5, 0.3226], ["H", 0.0, 0.8333, 0.3226], ["H", 1.0, 0.3333, 0.3226], ["Ga", 0.9981, 0.497, 0.0089], ["Ga", 0.163, 0.8327, 0.0029], ["Ga", 0.9957, 0.9945, 0.0016], ["Ga", 0.1669, 0.3362, 0.0008], ["Ga", 0.329, 0.661, 0.9988], ["Ga", 0.3329, 0.1672, 0.9966], ["Ga", 0.4916, 0.4975, 0.9969], ["Ga", 0.6635, 0.83, 0.0055], ["Ga", 0.4986, 0.0014, 0.0017], ["Ga", 0.6595, 0.3264, 0.9965], ["Ga", 0.8321, 0.664, 0.9999], ["Ga", 0.8246, 0.1634, 0.9942], ["N", 0.1661, 0.666, 0.0138], ["N", 0.3303, 0.0002, 0.0131], ["N", 0.1635, 0.1649, 0.0119], ["N", 0.3302, 0.5003, 0.0143], ["N", 0.495, 0.8293, 0.0124], ["N", 0.498, 0.3333, 0.0115], ["N", 0.6652, 0.6631, 0.0122], ["N", 0.8298, 0.0012, 0.0119], ["N", 0.667, 0.1666, 0.0131], ["N", 0.8282, 0.4957, 0.0124], ["N", 0.9945, 0.8289, 0.0149], ["N", 0.9926, 0.3257, 0.0123], ["Ga", 0.1692, 0.6685, 0.0535], ["Ga", 0.3337, 0.0019, 0.0523], ["Ga", 0.168, 0.1668, 0.0517], ["Ga", 0.3339, 0.5002, 0.0524], ["Ga", 0.498, 0.8328, 0.0527], ["Ga", 0.4995, 0.3331, 0.0508], ["Ga", 0.6656, 0.664, 0.0524], ["Ga", 0.8341, 0.0023, 0.0523], ["Ga", 0.6681, 0.1681, 0.0517], ["Ga", 0.8293, 0.4986, 0.0528], ["Ga", 0.9989, 0.8327, 0.0533], ["Ga", 0.9988, 0.3289, 0.0527], ["N", 0.0, 0.5, 0.0652], ["N", 0.1667, 0.8333, 0.0652], ["N", 0.0, 0.0, 0.0652], ["N", 0.1667, 0.3333, 0.0652], ["N", 0.3333, 0.6667, 0.0652], ["N", 0.3333, 0.1667, 0.0652], ["N", 0.5, 0.5, 0.0652], ["N", 0.6667, 0.8333, 0.0652], ["N", 0.5, 0.0, 0.0652], ["N", 0.6667, 0.3333, 0.0652], ["N", 0.8333, 0.6667, 0.0652], ["N", 0.8333, 0.1667, 0.0652], ["Ga", 0.0, 0.5, 0.1047], ["Ga", 0.1667, 0.8333, 0.1047], ["Ga", 0.0, 0.0, 0.1047], ["Ga", 0.1667, 0.3333, 0.1047], ["Ga", 0.3333, 0.6667, 0.1047], ["Ga", 0.3333, 0.1667, 0.1047], ["Ga", 0.5, 0.5, 0.1047], ["Ga", 0.6667, 0.8333, 0.1047], ["Ga", 0.5, 0.0, 0.1047], ["Ga", 0.6667, 0.3333, 0.1047], ["Ga", 0.8333, 0.6667, 0.1047], ["Ga", 0.8333, 0.1667, 0.1047], ["N", 0.1667, 0.6667, 0.1176], ["N", 0.3333, 1.0, 0.1176], ["N", 0.1667, 0.1667, 0.1176], ["N", 0.3333, 0.5, 0.1176], ["N", 0.5, 0.8333, 0.1176], ["N", 0.5, 0.3333, 0.1176], ["N", 0.6667, 0.6667, 0.1176], ["N", 0.8333, 1.0, 0.1176], ["N", 0.6667, 0.1667, 0.1176], ["N", 0.8333, 0.5, 0.1176], ["N", 0.0, 0.8333, 0.1176], ["N", 1.0, 0.3333, 0.1176], ["Ga", 0.1667, 0.6667, 0.157], ["Ga", 0.3333, 1.0, 0.157], ["Ga", 0.1667, 0.1667, 0.157], ["Ga", 0.3333, 0.5, 0.157], ["Ga", 0.5, 0.8333, 0.157], ["Ga", 0.5, 0.3333, 0.157], ["Ga", 0.6667, 0.6667, 0.157], ["Ga", 0.8333, 1.0, 0.157], ["Ga", 0.6667, 0.1667, 0.157], ["Ga", 0.8333, 0.5, 0.157], ["Ga", 0.0, 0.8333, 0.157], ["Ga", 1.0, 0.3333, 0.157], ["N", 0.0, 0.5, 0.1699], ["N", 0.1667, 0.8333, 0.1699], ["N", 0.0, 0.0, 0.1699], ["N", 0.1667, 0.3333, 0.1699], ["N", 0.3333, 0.6667, 0.1699], ["N", 0.3333, 0.1667, 0.1699], ["N", 0.5, 0.5, 0.1699], ["N", 0.6667, 0.8333, 0.1699], ["N", 0.5, 0.0, 0.1699], ["N", 0.6667, 0.3333, 0.1699], ["N", 0.8333, 0.6667, 0.1699], ["N", 0.8333, 0.1667, 0.1699], ["Ga", 0.0, 0.5, 0.2093], ["Ga", 0.1667, 0.8333, 0.2093], ["Ga", 0.0, 0.0, 0.2093], ["Ga", 0.1667, 0.3333, 0.2093], ["Ga", 0.3333, 0.6667, 0.2093], ["Ga", 0.3333, 0.1667, 0.2093], ["Ga", 0.5, 0.5, 0.2093], ["Ga", 0.6667, 0.8333, 0.2093], ["Ga", 0.5, 0.0, 0.2093], ["Ga", 0.6667, 0.3333, 0.2093], ["Ga", 0.8333, 0.6667, 0.2093], ["Ga", 0.8333, 0.1667, 0.2093], ["N", 0.1667, 0.6667, 0.2222], ["N", 0.3333, 1.0, 0.2222], ["N", 0.1667, 0.1667, 0.2222], ["N", 0.3333, 0.5, 0.2222], ["N", 0.5, 0.8333, 0.2222], ["N", 0.5, 0.3333, 0.2222], ["N", 0.6667, 0.6667, 0.2222], ["N", 0.8333, 1.0, 0.2222], ["N", 0.6667, 0.1667, 0.2222], ["N", 0.8333, 0.5, 0.2222], ["N", 0.0, 0.8333, 0.2222], ["N", 1.0, 0.3333, 0.2222], ["H", 0.3333, 1.0, 0.2428], ["H", 0.1667, 0.1667, 0.2428], ["H", 0.3333, 0.5, 0.2428], ["H", 0.5, 0.8333, 0.2428], ["H", 0.6667, 0.6667, 0.2428], ["H", 0.6667, 0.1667, 0.2428], ["H", 0.8333, 0.5, 0.2428], ["H", 0.0, 0.8333, 0.2428], ["H", 1.0, 0.3333, 0.2428], ["O", 0.7892, 0.8062, 0.8031], ["N", 0.2496, 0.9125, 0.8431], ["O", 0.7274, 0.4352, 0.7424], ["O", 0.8245, 0.9095, 0.7035], ["Sr", 0.5366, 0.4122, 0.8384], ["N", 0.8828, 0.3314, 0.8889], ["Sr", 0.0287, 0.2838, 0.6403], ["Si", 0.3333, 0.8276, 0.6153], ["O", 0.2467, 0.4404, 0.7528], ["O", 0.9792, 0.9523, 0.9651], ["O", 0.5858, 0.1053, 0.9182], ["N", 0.8381, 0.1295, 0.6077], ["O", 0.7144, 0.6527, 0.8478], ["O", 0.8964, 0.1629, 0.683], ["Sr", 0.5396, 0.477, 0.7577], ["O", 0.612, 0.337, 0.882], ["Sr", 0.551, 0.3266, 0.6365], ["Sr", 0.5794, 0.8276, 0.7151], ["N", 0.957, 0.9453, 0.6048], ["N", 0.1746, 0.8093, 0.6065], ["O", 0.2749, 0.1301, 0.8984], ["O", 0.4984, 0.9762, 0.693], ["O", 0.4756, 0.5694, 0.7204], ["Si", 0.8756, 0.3011, 0.8551], ["Sr", 0.511, 0.3657, 0.9299], ["O", 0.7492, 0.133, 0.851], ["O", 0.8655, 0.6705, 0.9627], ["Sr", 0.2062, 0.7474, 0.7525], ["Si", 0.3688, 0.9422, 0.6723], ["Sr", 0.0029, 0.26, 0.7301], ["O", 0.8435, 0.5973, 0.6655], ["N", 0.3755, 0.8279, 0.6486], ["O", 0.7269, 0.3871, 0.6035], ["Sr", 0.1719, 0.0125, 0.6314], ["N", 0.768, 0.9311, 0.6492], ["O", 0.0356, 0.8553, 0.9224], ["Sr", 0.1935, 0.6276, 0.679], ["O", 0.2934, 0.4733, 0.9188], ["O", 0.1842, 0.3457, 0.6008], ["Si", 0.7421, 0.0456, 0.7691], ["Sr", 0.9186, 0.0493, 0.8233], ["O", 0.5073, 0.0153, 0.9652], ["N", 0.4687, 0.514, 0.9609], ["O", 0.9606, 0.7007, 0.7376], ["O", 0.0637, 0.1865, 0.8921], ["O", 0.907, 0.0944, 0.7721], ["Sr", 0.2277, 0.3049, 0.7943], ["Si", 0.325, 0.35, 0.6125], ["O", 0.2841, 0.7721, 0.8004], ["O", 0.173, 0.366, 0.9643], ["O", 0.3004, 0.6385, 0.9621], ["O", 0.2092, 0.4252, 0.6998], ["Sr", 0.3123, 0.9684, 0.935], ["O", 0.1525, 0.1338, 0.7369], ["Si", 0.3191, 0.5062, 0.9506], ["Sr", 0.2534, 0.2297, 0.6891], ["Sr", 0.4503, 0.093, 0.8739], ["Sr", 0.0412, 0.5779, 0.8167], ["O", 0.7039, 0.0741, 0.8007], ["O", 0.7655, 0.5471, 0.8028], ["Sr", 0.9239, 0.6162, 0.6193], ["Sr", 0.133, 0.1665, 0.9375], ["O", 0.3133, 0.6726, 0.7221], ["O", 0.329, 0.2058, 0.602], ["O", 0.4508, 0.4972, 0.803], ["Si", 0.8934, 0.5318, 0.7374], ["Sr", 0.9126, 0.4639, 0.9413], ["Sr", 0.8067, 0.1007, 0.9069], ["O", 0.6737, 0.8428, 0.6004], ["O", 0.0368, 0.0341, 0.6696], ["N", 0.8019, 0.1568, 0.956], ["N", 0.4971, 0.9068, 0.8381], ["O", 0.8406, 0.542, 0.9022], ["N", 0.1195, 0.0159, 0.8045], ["O", 0.7296, 0.1581, 0.7502], ["O", 0.2738, 0.2768, 0.8557], ["O", 0.9762, 0.4949, 0.7607], ["Si", 0.3174, 0.8096, 0.834], ["O", 0.983, 0.4743, 0.6538], ["Si", 0.803, 0.6877, 0.82], ["Sr", 0.647, 0.0799, 0.6427], ["O", 0.2982, 0.3231, 0.6448], ["Si", 0.6426, 0.1506, 0.9499], ["Si", 0.6167, 0.0653, 0.8284], ["O", 0.415, 0.2313, 0.7209], ["Sr", 0.7445, 0.332, 0.7853], ["N", 0.483, 0.489, 0.6061], ["Si", 0.1101, 0.9305, 0.8333], ["Si", 0.9972, 0.8223, 0.9534], ["Sr", 0.9164, 0.7602, 0.8812], ["Si", 0.3022, 0.1442, 0.7443], ["O", 0.6356, 0.8848, 0.7622], ["O", 0.2418, 0.6537, 0.8474], ["O", 0.4679, 0.9779, 0.6031], ["Sr", 0.9727, 0.8072, 0.6935], ["O", 0.2102, 0.8594, 0.6851], ["O", 0.1354, 0.8213, 0.9663], ["Sr", 0.525, 0.6975, 0.6335], ["N", 0.0545, 0.9936, 0.8592], ["Sr", 0.9758, 0.9167, 0.7634], ["Sr", 0.3498, 0.0361, 0.7965], ["Sr", 0.5287, 0.7363, 0.8039], ["Si", 0.3118, 0.5227, 0.7246], ["Si", 0.8769, 0.0082, 0.6762], ["O", 0.4008, 0.0924, 0.6589], ["O", 0.5672, 0.1811, 0.8244], ["Si", 0.7801, 0.4093, 0.8827], ["O", 0.3474, 0.6955, 0.6023], ["N", 0.6672, 0.3126, 0.9588], ["Sr", 0.612, 0.2065, 0.713], ["O", 0.3798, 0.2372, 0.7718], ["O", 0.2738, 0.9868, 0.75], ["O", 0.8237, 0.4183, 0.8483], ["O", 0.0004, 0.3301, 0.8347], ["O", 0.7155, 0.3181, 0.6704], ["Si", 0.8599, 0.4635, 0.6738], ["Sr", 0.1991, 0.4428, 0.8753], ["Si", 0.8213, 0.9668, 0.6155], ["O", 0.323, 0.1587, 0.9598], ["O", 0.9718, 0.7538, 0.8303], ["O", 0.9239, 0.4874, 0.7059], ["Si", 0.1686, 0.1436, 0.8756]]}, "structure_after_r2scan": {"lattice_angstrom": [[9.567, 5.524, 0.0], [-9.567, 5.524, 0.0], [0.0, 0.0, 49.624]], "sites_fractional": [["Ga", 0.0049, 0.5013, 0.5573], ["Ga", 0.1705, 0.833, 0.5686], ["Ga", 0.9959, 0.9958, 0.5687], ["Ga", 0.1676, 0.3333, 0.564], ["Ga", 0.3385, 0.6662, 0.5651], ["Ga", 0.3349, 0.1717, 0.5651], ["Ga", 0.502, 0.4997, 0.569], ["Ga", 0.6691, 0.8387, 0.5646], ["Ga", 0.4989, 0.9998, 0.5655], ["Ga", 0.6713, 0.3363, 0.569], ["Ga", 0.8355, 0.6751, 0.5575], ["Ga", 0.8323, 0.1596, 0.5698], ["N", 0.172, 0.6685, 0.5518], ["N", 0.3319, 0.0022, 0.553], ["N", 0.1633, 0.1637, 0.5526], ["N", 0.3367, 0.5006, 0.5522], ["N", 0.5014, 0.8348, 0.5517], ["N", 0.5067, 0.3367, 0.5533], ["N", 0.6641, 0.6663, 0.5527], ["N", 0.8358, 0.0007, 0.5517], ["N", 0.6693, 0.1689, 0.5545], ["N", 0.8368, 0.5046, 0.5523], ["N", 0.0079, 0.8358, 0.5522], ["N", 0.9975, 0.3303, 0.553], ["Ga", 0.1701, 0.6699, 0.5125], ["Ga", 0.3335, 0.0009, 0.5138], ["Ga", 0.1657, 0.1651, 0.5136], ["Ga", 0.3344, 0.5004, 0.5134], ["Ga", 0.5005, 0.8342, 0.5131], ["Ga", 0.5009, 0.3339, 0.5142], ["Ga", 0.6628, 0.6662, 0.5127], ["Ga", 0.8344, 0.0007, 0.5135], ["Ga", 0.6674, 0.1667, 0.5147], ["Ga", 0.8313, 0.4984, 0.5119], ["Ga", 0.0044, 0.8373, 0.5129], ["Ga", 0.999, 0.3292, 0.5128], ["N", 0.0, 0.5, 0.5002], ["N", 0.1667, 0.8333, 0.5002], ["N", 0.0, 0.0, 0.5002], ["N", 0.1667, 0.3333, 0.5002], ["N", 0.3333, 0.6667, 0.5002], ["N", 0.3333, 0.1667, 0.5002], ["N", 0.5, 0.5, 0.5002], ["N", 0.6667, 0.8333, 0.5002], ["N", 0.5, 0.0, 0.5002], ["N", 0.6667, 0.3333, 0.5002], ["N", 0.8333, 0.6667, 0.5002], ["N", 0.8333, 0.1667, 0.5002], ["Ga", 0.0, 0.5, 0.4607], ["Ga", 0.1667, 0.8333, 0.4607], ["Ga", 0.0, 0.0, 0.4607], ["Ga", 0.1667, 0.3333, 0.4607], ["Ga", 0.3333, 0.6667, 0.4607], ["Ga", 0.3333, 0.1667, 0.4607], ["Ga", 0.5, 0.5, 0.4607], ["Ga", 0.6667, 0.8333, 0.4607], ["Ga", 0.5, 0.0, 0.4607], ["Ga", 0.6667, 0.3333, 0.4607], ["Ga", 0.8333, 0.6667, 0.4607], ["Ga", 0.8333, 0.1667, 0.4607], ["N", 0.1667, 0.6667, 0.4478], ["N", 0.3333, 1.0, 0.4478], ["N", 0.1667, 0.1667, 0.4478], ["N", 0.3333, 0.5, 0.4478], ["N", 0.5, 0.8333, 0.4478], ["N", 0.5, 0.3333, 0.4478], ["N", 0.6667, 0.6667, 0.4478], ["N", 0.8333, 1.0, 0.4478], ["N", 0.6667, 0.1667, 0.4478], ["N", 0.8333, 0.5, 0.4478], ["N", 0.0, 0.8333, 0.4478], ["N", 1.0, 0.3333, 0.4478], ["Ga", 0.1667, 0.6667, 0.4084], ["Ga", 0.3333, 1.0, 0.4084], ["Ga", 0.1667, 0.1667, 0.4084], ["Ga", 0.3333, 0.5, 0.4084], ["Ga", 0.5, 0.8333, 0.4084], ["Ga", 0.5, 0.3333, 0.4084], ["Ga", 0.6667, 0.6667, 0.4084], ["Ga", 0.8333, 1.0, 0.4084], ["Ga", 0.6667, 0.1667, 0.4084], ["Ga", 0.8333, 0.5, 0.4084], ["Ga", 0.0, 0.8333, 0.4084], ["Ga", 1.0, 0.3333, 0.4084], ["N", 0.0, 0.5, 0.3955], ["N", 0.1667, 0.8333, 0.3955], ["N", 0.0, 0.0, 0.3955], ["N", 0.1667, 0.3333, 0.3955], ["N", 0.3333, 0.6667, 0.3955], ["N", 0.3333, 0.1667, 0.3955], ["N", 0.5, 0.5, 0.3955], ["N", 0.6667, 0.8333, 0.3955], ["N", 0.5, 0.0, 0.3955], ["N", 0.6667, 0.3333, 0.3955], ["N", 0.8333, 0.6667, 0.3955], ["N", 0.8333, 0.1667, 0.3955], ["Ga", 0.0, 0.5, 0.3561], ["Ga", 0.1667, 0.8333, 0.3561], ["Ga", 0.0, 0.0, 0.3561], ["Ga", 0.1667, 0.3333, 0.3561], ["Ga", 0.3333, 0.6667, 0.3561], ["Ga", 0.3333, 0.1667, 0.3561], ["Ga", 0.5, 0.5, 0.3561], ["Ga", 0.6667, 0.8333, 0.3561], ["Ga", 0.5, 0.0, 0.3561], ["Ga", 0.6667, 0.3333, 0.3561], ["Ga", 0.8333, 0.6667, 0.3561], ["Ga", 0.8333, 0.1667, 0.3561], ["N", 0.1667, 0.6667, 0.3432], ["N", 0.3333, 1.0, 0.3432], ["N", 0.1667, 0.1667, 0.3432], ["N", 0.3333, 0.5, 0.3432], ["N", 0.5, 0.8333, 0.3432], ["N", 0.5, 0.3333, 0.3432], ["N", 0.6667, 0.6667, 0.3432], ["N", 0.8333, 1.0, 0.3432], ["N", 0.6667, 0.1667, 0.3432], ["N", 0.8333, 0.5, 0.3432], ["N", 0.0, 0.8333, 0.3432], ["N", 1.0, 0.3333, 0.3432], ["H", 0.3333, 1.0, 0.3226], ["H", 0.1667, 0.1667, 0.3226], ["H", 0.3333, 0.5, 0.3226], ["H", 0.5, 0.8333, 0.3226], ["H", 0.6667, 0.6667, 0.3226], ["H", 0.6667, 0.1667, 0.3226], ["H", 0.8333, 0.5, 0.3226], ["H", 0.0, 0.8333, 0.3226], ["H", 1.0, 0.3333, 0.3226], ["Ga", 0.9988, 0.4979, 0.0085], ["Ga", 0.1643, 0.8341, 0.0026], ["Ga", 0.9963, 0.9954, 0.0017], ["Ga", 0.1683, 0.3376, 0.0006], ["Ga", 0.3298, 0.6617, 0.9987], ["Ga", 0.3334, 0.1684, 0.9966], ["Ga", 0.4939, 0.4996, 0.9969], ["Ga", 0.6642, 0.8307, 0.0048], ["Ga", 0.4993, 0.0026, 0.0014], ["Ga", 0.6599, 0.3274, 0.9961], ["Ga", 0.8337, 0.6654, 1.0], ["Ga", 0.8238, 0.1635, 0.9939], ["N", 0.167, 0.6671, 0.0136], ["N", 0.3313, 0.0013, 0.0131], ["N", 0.1641, 0.1661, 0.0119], ["N", 0.3314, 0.5014, 0.0143], ["N", 0.496, 0.8303, 0.0123], ["N", 0.4987, 0.3344, 0.0115], ["N", 0.6671, 0.6648, 0.0124], ["N", 0.8303, 0.0018, 0.0119], ["N", 0.6674, 0.1676, 0.0131], ["N", 0.829, 0.4967, 0.0124], ["N", 0.9961, 0.8301, 0.0149], ["N", 0.9936, 0.3268, 0.0121], ["Ga", 0.1692, 0.6686, 0.0533], ["Ga", 0.3338, 0.0022, 0.0521], ["Ga", 0.1681, 0.167, 0.0515], ["Ga", 0.334, 0.5003, 0.0524], ["Ga", 0.4982, 0.833, 0.0524], ["Ga", 0.4996, 0.3331, 0.0507], ["Ga", 0.6659, 0.6644, 0.0522], ["Ga", 0.8338, 0.0023, 0.052], ["Ga", 0.668, 0.1681, 0.0515], ["Ga", 0.8293, 0.4987, 0.0526], ["Ga", 0.9991, 0.8328, 0.0532], ["Ga", 0.9988, 0.329, 0.0524], ["N", 0.0, 0.5, 0.0652], ["N", 0.1667, 0.8333, 0.0652], ["N", 0.0, 0.0, 0.0652], ["N", 0.1667, 0.3333, 0.0652], ["N", 0.3333, 0.6667, 0.0652], ["N", 0.3333, 0.1667, 0.0652], ["N", 0.5, 0.5, 0.0652], ["N", 0.6667, 0.8333, 0.0652], ["N", 0.5, 0.0, 0.0652], ["N", 0.6667, 0.3333, 0.0652], ["N", 0.8333, 0.6667, 0.0652], ["N", 0.8333, 0.1667, 0.0652], ["Ga", 0.0, 0.5, 0.1047], ["Ga", 0.1667, 0.8333, 0.1047], ["Ga", 0.0, 0.0, 0.1047], ["Ga", 0.1667, 0.3333, 0.1047], ["Ga", 0.3333, 0.6667, 0.1047], ["Ga", 0.3333, 0.1667, 0.1047], ["Ga", 0.5, 0.5, 0.1047], ["Ga", 0.6667, 0.8333, 0.1047], ["Ga", 0.5, 0.0, 0.1047], ["Ga", 0.6667, 0.3333, 0.1047], ["Ga", 0.8333, 0.6667, 0.1047], ["Ga", 0.8333, 0.1667, 0.1047], ["N", 0.1667, 0.6667, 0.1176], ["N", 0.3333, 1.0, 0.1176], ["N", 0.1667, 0.1667, 0.1176], ["N", 0.3333, 0.5, 0.1176], ["N", 0.5, 0.8333, 0.1176], ["N", 0.5, 0.3333, 0.1176], ["N", 0.6667, 0.6667, 0.1176], ["N", 0.8333, 1.0, 0.1176], ["N", 0.6667, 0.1667, 0.1176], ["N", 0.8333, 0.5, 0.1176], ["N", 0.0, 0.8333, 0.1176], ["N", 1.0, 0.3333, 0.1176], ["Ga", 0.1667, 0.6667, 0.157], ["Ga", 0.3333, 1.0, 0.157], ["Ga", 0.1667, 0.1667, 0.157], ["Ga", 0.3333, 0.5, 0.157], ["Ga", 0.5, 0.8333, 0.157], ["Ga", 0.5, 0.3333, 0.157], ["Ga", 0.6667, 0.6667, 0.157], ["Ga", 0.8333, 1.0, 0.157], ["Ga", 0.6667, 0.1667, 0.157], ["Ga", 0.8333, 0.5, 0.157], ["Ga", 0.0, 0.8333, 0.157], ["Ga", 1.0, 0.3333, 0.157], ["N", 0.0, 0.5, 0.1699], ["N", 0.1667, 0.8333, 0.1699], ["N", 0.0, 0.0, 0.1699], ["N", 0.1667, 0.3333, 0.1699], ["N", 0.3333, 0.6667, 0.1699], ["N", 0.3333, 0.1667, 0.1699], ["N", 0.5, 0.5, 0.1699], ["N", 0.6667, 0.8333, 0.1699], ["N", 0.5, 0.0, 0.1699], ["N", 0.6667, 0.3333, 0.1699], ["N", 0.8333, 0.6667, 0.1699], ["N", 0.8333, 0.1667, 0.1699], ["Ga", 0.0, 0.5, 0.2093], ["Ga", 0.1667, 0.8333, 0.2093], ["Ga", 0.0, 0.0, 0.2093], ["Ga", 0.1667, 0.3333, 0.2093], ["Ga", 0.3333, 0.6667, 0.2093], ["Ga", 0.3333, 0.1667, 0.2093], ["Ga", 0.5, 0.5, 0.2093], ["Ga", 0.6667, 0.8333, 0.2093], ["Ga", 0.5, 0.0, 0.2093], ["Ga", 0.6667, 0.3333, 0.2093], ["Ga", 0.8333, 0.6667, 0.2093], ["Ga", 0.8333, 0.1667, 0.2093], ["N", 0.1667, 0.6667, 0.2222], ["N", 0.3333, 1.0, 0.2222], ["N", 0.1667, 0.1667, 0.2222], ["N", 0.3333, 0.5, 0.2222], ["N", 0.5, 0.8333, 0.2222], ["N", 0.5, 0.3333, 0.2222], ["N", 0.6667, 0.6667, 0.2222], ["N", 0.8333, 1.0, 0.2222], ["N", 0.6667, 0.1667, 0.2222], ["N", 0.8333, 0.5, 0.2222], ["N", 0.0, 0.8333, 0.2222], ["N", 1.0, 0.3333, 0.2222], ["H", 0.3333, 1.0, 0.2428], ["H", 0.1667, 0.1667, 0.2428], ["H", 0.3333, 0.5, 0.2428], ["H", 0.5, 0.8333, 0.2428], ["H", 0.6667, 0.6667, 0.2428], ["H", 0.6667, 0.1667, 0.2428], ["H", 0.8333, 0.5, 0.2428], ["H", 0.0, 0.8333, 0.2428], ["H", 1.0, 0.3333, 0.2428], ["O", 0.7972, 0.8182, 0.8017], ["N", 0.2553, 0.9246, 0.8425], ["O", 0.7279, 0.4409, 0.7397], ["O", 0.8275, 0.9039, 0.7031], ["Sr", 0.5409, 0.422, 0.8383], ["N", 0.8771, 0.3381, 0.8901], ["Sr", 0.0233, 0.2846, 0.6395], ["Si", 0.3328, 0.8218, 0.6148], ["O", 0.2535, 0.4691, 0.7542], ["O", 0.98, 0.9539, 0.9653], ["O", 0.5865, 0.1086, 0.918], ["N", 0.8408, 0.133, 0.6065], ["O", 0.7192, 0.6632, 0.8463], ["O", 0.9481, 0.1737, 0.686], ["Sr", 0.5637, 0.5061, 0.7585], ["O", 0.6112, 0.3475, 0.8825], ["Sr", 0.556, 0.3394, 0.6402], ["Sr", 0.5865, 0.8398, 0.7148], ["N", 0.96, 0.9469, 0.605], ["N", 0.1737, 0.8033, 0.6059], ["O", 0.2742, 0.135, 0.8991], ["O", 0.497, 0.9758, 0.6923], ["O", 0.4834, 0.583, 0.7214], ["Si", 0.8762, 0.3112, 0.8562], ["Sr", 0.5054, 0.3652, 0.9293], ["O", 0.7528, 0.1432, 0.8511], ["O", 0.8685, 0.673, 0.9628], ["Sr", 0.207, 0.7485, 0.7531], ["Si", 0.3724, 0.9418, 0.6706], ["Sr", 0.0088, 0.2863, 0.7329], ["O", 0.8161, 0.576, 0.6632], ["N", 0.3803, 0.8249, 0.6477], ["O", 0.7186, 0.381, 0.6042], ["Sr", 0.1786, 0.0104, 0.6321], ["N", 0.7812, 0.9522, 0.6498], ["O", 0.0352, 0.8585, 0.9223], ["Sr", 0.1966, 0.6306, 0.6785], ["O", 0.3015, 0.4783, 0.9188], ["O", 0.1851, 0.3449, 0.601], ["Si", 0.7433, 0.053, 0.769], ["Sr", 0.9302, 0.0672, 0.8225], ["O", 0.5059, 0.0171, 0.9649], ["N", 0.4753, 0.5213, 0.961], ["O", 0.9626, 0.7048, 0.7377], ["O", 0.0651, 0.1947, 0.8924], ["O", 0.9083, 0.1022, 0.7711], ["Sr", 0.2426, 0.3104, 0.7899], ["Si", 0.3255, 0.3482, 0.6132], ["O", 0.2848, 0.7778, 0.8009], ["O", 0.1789, 0.3681, 0.9642], ["O", 0.3019, 0.6401, 0.9621], ["O", 0.2156, 0.4406, 0.7015], ["Sr", 0.3131, 0.9728, 0.934], ["O", 0.1683, 0.1663, 0.7417], ["Si", 0.3239, 0.5099, 0.9507], ["Sr", 0.2212, 0.2293, 0.6902], ["Sr", 0.4518, 0.103, 0.8732], ["Sr", 0.043, 0.5847, 0.8182], ["O", 0.7116, 0.0869, 0.8007], ["O", 0.7763, 0.56, 0.8015], ["Sr", 0.9205, 0.6147, 0.6187], ["Sr", 0.1311, 0.1673, 0.9373], ["O", 0.3228, 0.6905, 0.7213], ["O", 0.3288, 0.2055, 0.6019], ["O", 0.4605, 0.5052, 0.8022], ["Si", 0.8948, 0.5364, 0.7359], ["Sr", 0.9078, 0.4659, 0.9398], ["Sr", 0.8069, 0.1034, 0.9061], ["O", 0.6778, 0.8471, 0.6013], ["O", 0.0395, 0.0111, 0.6696], ["N", 0.7997, 0.1552, 0.9559], ["N", 0.5016, 0.9169, 0.8375], ["O", 0.8421, 0.5553, 0.9018], ["N", 0.1321, 0.0348, 0.8044], ["O", 0.7267, 0.1621, 0.7496], ["O", 0.2814, 0.2883, 0.8572], ["O", 0.9734, 0.4893, 0.758], ["Si", 0.3218, 0.8199, 0.8341], ["O", 0.9853, 0.4817, 0.6525], ["Si", 0.8112, 0.7003, 0.8187], ["Sr", 0.6405, 0.0818, 0.6394], ["O", 0.2962, 0.319, 0.6452], ["Si", 0.6422, 0.1521, 0.9497], ["Si", 0.6219, 0.076, 0.8282], ["O", 0.3971, 0.216, 0.7154], ["Sr", 0.7329, 0.3353, 0.7833], ["N", 0.4827, 0.4893, 0.6066], ["Si", 0.1175, 0.945, 0.833], ["Si", 0.9988, 0.8249, 0.9533], ["Sr", 0.9127, 0.7735, 0.8805], ["Si", 0.3103, 0.1537, 0.743], ["O", 0.6334, 0.8922, 0.7627], ["O", 0.2476, 0.6664, 0.8487], ["O", 0.4649, 0.9709, 0.6019], ["Sr", 0.9655, 0.7902, 0.692], ["O", 0.2094, 0.8603, 0.6814], ["O", 0.1383, 0.8259, 0.966], ["Sr", 0.5273, 0.6999, 0.6342], ["N", 0.0589, 0.0049, 0.859], ["Sr", 0.9912, 0.934, 0.7623], ["Sr", 0.3554, 0.0423, 0.7955], ["Sr", 0.5346, 0.7455, 0.8042], ["Si", 0.3208, 0.5414, 0.7255], ["Si", 0.8921, 0.0099, 0.6771], ["O", 0.4136, 0.0907, 0.6556], ["O", 0.5714, 0.1909, 0.8241], ["Si", 0.7792, 0.4202, 0.8829], ["O", 0.3479, 0.6902, 0.6019], ["N", 0.6655, 0.3139, 0.9585], ["Sr", 0.6021, 0.2036, 0.7124], ["O", 0.415, 0.2508, 0.7681], ["O", 0.2639, 0.9907, 0.7495], ["O", 0.8244, 0.4286, 0.849], ["O", 0.0056, 0.3444, 0.8369], ["O", 0.7252, 0.3054, 0.6706], ["Si", 0.8583, 0.46, 0.6726], ["Sr", 0.2044, 0.4513, 0.8751], ["Si", 0.8274, 0.9737, 0.6159], ["O", 0.322, 0.1606, 0.96], ["O", 0.9787, 0.7684, 0.8295], ["O", 0.9302, 0.5034, 0.7039], ["Si", 0.1717, 0.1528, 0.876]]}, "definitions": "The barrier for holes is the channel's valence edge less the insulator's, and that for electrons is the insulator's conduction edge less the channel's. By our own rule, the glass's valence edge passes over one filled level for every 20 anions, which in oxides usually puts it 0.2 to 0.7 eV under the highest, and with nitrogen can put it further. Its conduction edge passes over up to as many empty levels that are spread over fewer than ten atoms.", "run_times": ["r²SCAN and HSE06 on the channel's crystal (4 atoms): 11 s on 16 vCPUs (Intel Xeon).", "melt, quench and vibrations of the glass with PET-MAD, 6 runs (109 atoms): 2,587 to 2,991 s each on 4 vCPUs (AMD EPYC).", "r²SCAN relaxation of the glass in the DFT code, 6 runs (109 atoms): 108 to 742 s each on 16 vCPUs (AMD EPYC, Intel Xeon).", "levels of the glass in the DFT code, once with HSE06 and twice with dielectric-dependent PBE0, 6 runs (109 atoms): 178 to 311 s each on 16 vCPUs (AMD EPYC).", "melt and quench of the insulator on the channel with PET-MAD, 10 runs (290 atoms): 871 to 2,170 s each on 16 vCPUs (AMD EPYC, Intel Xeon).", "r²SCAN relaxation of the stack in the DFT code, 10 runs (380 atoms): 400 to 1,351 s each on 16 vCPUs (AMD EPYC, Intel Xeon)."]}